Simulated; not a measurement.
{"material": "amorphous Hf₀.₆Si₀.₄O₂ on Si", "family": "amorphous insulators on silicon, germanium and other cubic channels", "design": {"channel": "Si", "host": "Hf", "guest": "Si", "share": 0.4, "nitrogen": 0}, "what": "one periodic stack of amorphous Hf₀.₆Si₀.₄O₂ and Si(001), with two interfaces", "formula": "Hf24O96Si104", "method": "A stack is periodic, with two abrupt interfaces on Si(001), and has no native oxide, interlayer, hydrogen or fixed charge. The insulator has just enough extra anions to take the electrons of the faces' cut bonds. The insulator was melted and quenched between the faces by the learned potential PET-MAD, with every mass set to 25 u, under restraints that keep the channel whole, its back bonds free of anions, the anions apart and the film unpolarised. Then r²SCAN relaxed it for up to about eight steps at one k-point, with the channel's inner planes held, and lined up the two sides by the potentials at their atoms. The insulator's edges are medians over 6 cells of the glass alone, which PET-MAD quenched and r²SCAN relaxed. They are from PBE0 with 1/ε∞ of exact exchange, in one snapshot of PET-MAD's zero-point and 300 K vibrations. The channel's edges are HSE06's at r²SCAN's lattice, with the valence edge raised as spin–orbit coupling raises r²SCAN's. The code is our DFT code, but for the channel's lattice and spin–orbit shift and the glass's ε∞, which are VASP's.", "check_against_measurements": {"summary": "This method failed its check, against internal photoemission from one group on 12 channels and photoemission from seven groups on silicon. Between channels, a change in the insulator's conduction edge over the channel's valence edge was 0.68 eV off (root mean square), where 0.5 was allowed and predicting no change gives 0.70. A change of insulator was 0.69 eV off for electrons, against 0.64, and 0.87 for holes, against 0.92. Without silica, both were about twice as far off as predicting no change. Against internal photoemission, the conduction edges of insulators other than silica lay 0.5 eV too low on silicon, on average, and 0.5 eV too high on germanium. Barriers for holes were 0.7 eV too high on average, and Al₂O₃'s and HfO₂'s on silicon 0.9 to 2.3 eV too high. Nine of the alloy channels weren't compared, SiGe among them. The channel's gap, which the barrier for electrons subtracts, is unchecked, as are the density, the permittivity and the bonds.", "properties": {}}, "caveats": ["The potential feels no long-range field, and it sets where the ions near the interface end up, and so the interface's dipole. Melting eight pairs again in r²SCAN moved their mean barriers by up to 0.7 eV, and the standard errors leave that out.", "A stack has a gap if r²SCAN gives it over 0.3 eV at its one k-point. The others are averaged in, and the mean is unsound if they are the majority.", "By our own rule, a cell is partly crystallised if its cations' strongest Bragg peak is over half a perfect crystal's. Glassy ones have 0.15 to 0.4 of it, and some lie between.", "The hybrid's gaps of these glasses can miss those of real films by about 2 eV either way. Silica's is 9.9 eV against a measured 8.9 (Afanas'ev and Stesmans, 2000)."], "against_photoemission": "This very pair wasn't compared. In the check's Hf₀.₇Si₀.₃O₂ on Si, the insulator's conduction edge over the channel's valence edge is 0.37 eV below the median of 2 series of measurements (whose values span 0.5 eV), and the barrier for holes is 1.20 eV above the median of 2 series of measurements (whose values span 0.6 eV). This design may miss by another amount.", "this_stack": {"electron_barrier_ev": 1.826, "hole_barrier_ev": 4.434, "r2scan_gap_at_one_k_point_ev": 1.195}, "mean_of_all_stacks": {"electron_barrier_ev": 1.778, "hole_barrier_ev": 4.477, "percent_with_a_gap": 100.0}, "partly_crystallised": false, "strongest_bragg_peak_of_the_cations": 0.173, "mean_atom_of_the_channel_faces": {"bonds_to_insulator_anions": 2.0, "bonds_to_insulator_cations": 0.0, "bonds_along_the_face": 0.0, "share_with_under_four_bonds": 0.0}, "largest_force_left_ev_angstrom": 0.045, "quench_ps": 13.8, "structure_from_learned_potential": {"lattice_angstrom": [[10.88, 0.0, 0.0], [0.0, 10.88, 0.0], [0.0, 0.0, 32.136]], "sites_fractional": [["Si", 0.0224, 0.0186, 0.4199], ["Si", 0.235, 0.2164, 0.4254], ["Si", 0.9748, 0.4961, 0.4266], ["Si", 0.261, 0.7906, 0.4228], ["Si", 0.4876, 0.9749, 0.4249], ["Si", 0.7803, 0.2756, 0.4294], ["Si", 0.5136, 0.5265, 0.4255], ["Si", 0.7339, 0.722, 0.4269], ["Si", 0.1274, 0.378, 0.3879], ["Si", 0.3799, 0.1196, 0.3816], ["Si", 0.1274, 0.8837, 0.3758], ["Si", 0.3702, 0.633, 0.3841], ["Si", 0.6249, 0.3749, 0.3865], ["Si", 0.8769, 0.1336, 0.3827], ["Si", 0.6291, 0.8689, 0.3834], ["Si", 0.8708, 0.6231, 0.3798], ["Si", 0.0047, 0.2558, 0.3404], ["Si", 0.2561, 0.0047, 0.3362], ["Si", 0.999, 0.7495, 0.3385], ["Si", 0.2488, 0.501, 0.3418], ["Si", 0.5026, 0.2517, 0.341], ["Si", 0.751, 0.0018, 0.3411], ["Si", 0.5002, 0.7502, 0.3395], ["Si", 0.7449, 0.4967, 0.3392], ["Si", 0.125, 0.125, 0.2962], ["Si", 0.375, 0.375, 0.2962], ["Si", 0.125, 0.625, 0.2962], ["Si", 0.375, 0.875, 0.2962], ["Si", 0.625, 0.125, 0.2962], ["Si", 0.875, 0.375, 0.2962], ["Si", 0.625, 0.625, 0.2962], ["Si", 0.875, 0.875, 0.2962], ["Si", 0.0, 0.0, 0.2539], ["Si", 0.25, 0.25, 0.2539], ["Si", 0.0, 0.5, 0.2539], ["Si", 0.25, 0.75, 0.2539], ["Si", 0.5, 0.0, 0.2539], ["Si", 0.75, 0.25, 0.2539], ["Si", 0.5, 0.5, 0.2539], ["Si", 0.75, 0.75, 0.2539], ["Si", 0.125, 0.375, 0.2116], ["Si", 0.375, 0.125, 0.2116], ["Si", 0.125, 0.875, 0.2116], ["Si", 0.375, 0.625, 0.2116], ["Si", 0.625, 0.375, 0.2116], ["Si", 0.875, 0.125, 0.2116], ["Si", 0.625, 0.875, 0.2116], ["Si", 0.875, 0.625, 0.2116], ["Si", 0.0, 0.25, 0.1693], ["Si", 0.25, 0.0, 0.1693], ["Si", 0.0, 0.75, 0.1693], ["Si", 0.25, 0.5, 0.1693], ["Si", 0.5, 0.25, 0.1693], ["Si", 0.75, 0.0, 0.1693], ["Si", 0.5, 0.75, 0.1693], ["Si", 0.75, 0.5, 0.1693], ["Si", 0.125, 0.125, 0.127], ["Si", 0.375, 0.375, 0.127], ["Si", 0.125, 0.625, 0.127], ["Si", 0.375, 0.875, 0.127], ["Si", 0.625, 0.125, 0.127], ["Si", 0.875, 0.375, 0.127], ["Si", 0.625, 0.625, 0.127], ["Si", 0.875, 0.875, 0.127], ["Si", 0.9965, 0.0039, 0.0855], ["Si", 0.2524, 0.2491, 0.0877], ["Si", 0.0038, 0.5, 0.0833], ["Si", 0.2545, 0.7451, 0.082], ["Si", 0.5055, 0.994, 0.0861], ["Si", 0.7533, 0.248, 0.083], ["Si", 0.4985, 0.4985, 0.0819], ["Si", 0.7618, 0.7431, 0.0864], ["Si", 0.1382, 0.3748, 0.0442], ["Si", 0.379, 0.1238, 0.0483], ["Si", 0.1262, 0.8823, 0.0456], ["Si", 0.3771, 0.6217, 0.0344], ["Si", 0.6284, 0.3694, 0.0401], ["Si", 0.8781, 0.1248, 0.039], ["Si", 0.6364, 0.8674, 0.0471], ["Si", 0.8903, 0.6328, 0.0397], ["Si", 0.0381, 0.2313, 0.0031], ["Si", 0.237, 0.024, 0.0062], ["Si", 0.9969, 0.7904, 0.9968], ["Si", 0.2791, 0.4566, 0.9942], ["Si", 0.4845, 0.2458, 0.0014], ["Si", 0.7674, 0.9714, 0.001], ["Si", 0.5396, 0.7327, 0.0011], ["Si", 0.7379, 0.5241, 0.0038], ["O", 0.2137, 0.3731, 0.7776], ["Hf", 0.8276, 0.2083, 0.6129], ["O", 0.7951, 0.5692, 0.5679], ["Hf", 0.7601, 0.0913, 0.9053], ["O", 0.02, 0.202, 0.7853], ["O", 0.9979, 0.2676, 0.61], ["O", 0.0075, 0.5962, 0.4631], ["Hf", 0.2934, 0.867, 0.5166], ["Si", 0.0156, 0.8054, 0.5754], ["Hf", 0.1621, 0.8773, 0.6942], ["O", 0.406, 0.2796, 0.8865], ["O", 0.9486, 0.6899, 0.8389], ["O", 0.5589, 0.749, 0.7406], ["Hf", 0.1215, 0.2987, 0.6531], ["O", 0.8743, 0.8554, 0.6875], ["Si", 0.5145, 0.3704, 0.8696], ["Hf", 0.3817, 0.6539, 0.8774], ["Si", 0.7973, 0.3413, 0.8574], ["O", 0.3896, 0.3549, 0.9878], ["O", 0.4984, 0.1509, 0.9622], ["O", 0.2776, 0.2106, 0.6473], ["Hf", 0.4369, 0.7039, 0.6975], ["O", 0.4858, 0.5051, 0.8879], ["O", 0.725, 0.427, 0.7211], ["Hf", 0.4536, 0.2303, 0.6387], ["Hf", 0.1245, 0.5939, 0.7273], ["O", 0.6961, 0.0057, 0.9578], ["O", 0.5221, 0.0829, 0.6137], ["O", 0.4903, 0.7849, 0.859], ["O", 0.2297, 0.9119, 0.6378], ["Si", 0.5625, 0.9054, 0.8418], ["O", 0.5621, 0.0127, 0.4656], ["O", 0.7913, 0.7083, 0.7662], ["O", 0.4477, 0.3677, 0.5997], ["Hf", 0.2119, 0.8478, 0.9167], ["O", 0.3205, 0.8374, 0.7138], ["O", 0.218, 0.4528, 0.8589], ["O", 0.7678, 0.1531, 0.5595], ["O", 0.1431, 0.1312, 0.9873], ["O", 0.9503, 0.505, 0.7383], ["O", 0.3128, 0.2478, 0.4673], ["O", 0.2866, 0.2719, 0.5468], ["Si", 0.4979, 0.504, 0.7928], ["Hf", 0.0036, 0.0874, 0.847], ["O", 0.9703, 0.9386, 0.8069], ["O", 0.1243, 0.2017, 0.8765], ["Si", 0.5833, 0.4362, 0.704], ["Hf", 0.9912, 0.7706, 0.4842], ["O", 0.8785, 0.3868, 0.4415], ["Hf", 0.4834, 0.984, 0.9365], ["O", 0.4753, 0.8441, 0.649], ["O", 0.1347, 0.9484, 0.8631], ["O", 0.2203, 0.4496, 0.9477], ["O", 0.5221, 0.8285, 0.9632], ["O", 0.078, 0.7873, 0.9543], ["Hf", 0.6523, 0.101, 0.5131], ["O", 0.8895, 0.3938, 0.8933], ["O", 0.6671, 0.8478, 0.8109], ["O", 0.3026, 0.5945, 0.7182], ["O", 0.8179, 0.0475, 0.7466], ["O", 0.9165, 0.3103, 0.6907], ["Si", 0.1605, 0.2341, 0.7683], ["Si", 0.3556, 0.1875, 0.5118], ["Hf", 0.5981, 0.9185, 0.6031], ["O", 0.3357, 0.7212, 0.9302], ["O", 0.3114, 0.0457, 0.5129], ["O", 0.6566, 0.3241, 0.877], ["O", 0.1152, 0.4723, 0.6765], ["O", 0.0604, 0.6738, 0.5921], ["O", 0.6232, 0.6249, 0.4365], ["O", 0.9135, 0.0162, 0.8955], ["O", 0.5014, 0.1955, 0.5216], ["O", 0.6358, 0.6233, 0.9867], ["O", 0.1191, 0.8475, 0.5408], ["O", 0.3247, 0.6853, 0.6331], ["Hf", 0.9008, 0.58, 0.7967], ["O", 0.8346, 0.1959, 0.8515], ["O", 0.9262, 0.0877, 0.6615], ["Si", 0.3468, 0.8337, 0.622], ["O", 0.1187, 0.5776, 0.795], ["O", 0.3824, 0.7151, 0.5026], ["O", 0.6124, 0.9849, 0.8829], ["O", 0.9688, 0.9309, 0.4569], ["O", 0.5028, 0.4792, 0.7442], ["Hf", 0.8953, 0.8823, 0.7501], ["O", 0.6655, 0.7355, 0.6028], ["Si", 0.8617, 0.4464, 0.7013], ["O", 0.8136, 0.4348, 0.8192], ["Si", 0.6467, 0.7305, 0.78], ["O", 0.7515, 0.9888, 0.6279], ["O", 0.974, 0.8948, 0.6128], ["O", 0.1787, 0.786, 0.4664], ["Si", 0.2268, 0.4851, 0.8104], ["O", 0.3682, 0.8876, 0.4411], ["O", 0.0482, 0.9894, 0.7265], ["Hf", 0.0959, 0.7965, 0.8201], ["O", 0.5994, 0.6078, 0.8051], ["O", 0.1253, 0.1172, 0.4377], ["O", 0.814, 0.4653, 0.9652], ["O", 0.1351, 0.228, 0.7178], ["O", 0.2485, 0.1409, 0.7926], ["O", 0.9046, 0.7855, 0.5417], ["Si", 0.4414, 0.5833, 0.5119], ["O", 0.3557, 0.9719, 0.8911], ["Hf", 0.1679, 0.5923, 0.6305], ["Si", 0.8725, 0.3501, 0.9412], ["O", 0.2506, 0.8656, 0.7956], ["O", 0.1061, 0.7086, 0.678], ["O", 0.7949, 0.7464, 0.4734], ["O", 0.5768, 0.6083, 0.5295], ["O", 0.4814, 0.9988, 0.8153], ["O", 0.6498, 0.9149, 0.5432], ["O", 0.3005, 0.9585, 0.9658], ["O", 0.3485, 0.5137, 0.5443], ["O", 0.3834, 0.8612, 0.5744], ["O", 0.4503, 0.4953, 0.4705], ["Hf", 0.7187, 0.5389, 0.621], ["O", 0.5107, 0.378, 0.8184], ["O", 0.5322, 0.3062, 0.6882], ["O", 0.8522, 0.5415, 0.6627], ["O", 0.0426, 0.7534, 0.755], ["O", 0.0045, 0.3076, 0.9602], ["O", 0.3609, 0.5586, 0.8076], ["Hf", 0.2334, 0.3248, 0.9011], ["O", 0.8765, 0.8757, 0.9876], ["O", 0.7224, 0.3536, 0.6228], ["O", 0.5698, 0.5518, 0.6709], ["O", 0.7864, 0.2311, 0.9434], ["O", 0.7371, 0.2046, 0.4706], ["Hf", 0.3046, 0.0026, 0.8277], ["Si", 0.8803, 0.9473, 0.6488], ["Hf", 0.9484, 0.1491, 0.7246], ["O", 0.2121, 0.425, 0.6053], ["Si", 0.3259, 0.393, 0.5725], ["Hf", 0.7175, 0.7155, 0.5419], ["O", 0.2098, 0.7244, 0.8657]]}, "structure_after_r2scan": {"lattice_angstrom": [[10.88, 0.0, 0.0], [0.0, 10.88, 0.0], [0.0, 0.0, 32.136]], "sites_fractional": [["Si", 0.0195, 0.0189, 0.4179], ["Si", 0.2294, 0.2164, 0.4237], ["Si", 0.9709, 0.4947, 0.4251], ["Si", 0.2577, 0.7898, 0.4201], ["Si", 0.4826, 0.9755, 0.4232], ["Si", 0.7767, 0.2768, 0.427], ["Si", 0.5112, 0.5271, 0.4233], ["Si", 0.7297, 0.7222, 0.4244], ["Si", 0.1245, 0.3782, 0.3875], ["Si", 0.3766, 0.1216, 0.3812], ["Si", 0.1243, 0.8843, 0.3743], ["Si", 0.3675, 0.6325, 0.3828], ["Si", 0.6219, 0.3751, 0.3854], ["Si", 0.8738, 0.1342, 0.3818], ["Si", 0.6261, 0.8707, 0.3826], ["Si", 0.8692, 0.6232, 0.3789], ["Si", 0.0037, 0.255, 0.3398], ["Si", 0.2559, 0.0044, 0.3356], ["Si", 0.9978, 0.7483, 0.3377], ["Si", 0.2471, 0.4994, 0.3409], ["Si", 0.5013, 0.2508, 0.3401], ["Si", 0.75, 0.0015, 0.3403], ["Si", 0.4994, 0.7499, 0.3388], ["Si", 0.7436, 0.496, 0.3384], ["Si", 0.125, 0.125, 0.2962], ["Si", 0.375, 0.375, 0.2962], ["Si", 0.125, 0.625, 0.2962], ["Si", 0.375, 0.875, 0.2962], ["Si", 0.625, 0.125, 0.2962], ["Si", 0.875, 0.375, 0.2962], ["Si", 0.625, 0.625, 0.2962], ["Si", 0.875, 0.875, 0.2962], ["Si", 0.0, 0.0, 0.2539], ["Si", 0.25, 0.25, 0.2539], ["Si", 0.0, 0.5, 0.2539], ["Si", 0.25, 0.75, 0.2539], ["Si", 0.5, 0.0, 0.2539], ["Si", 0.75, 0.25, 0.2539], ["Si", 0.5, 0.5, 0.2539], ["Si", 0.75, 0.75, 0.2539], ["Si", 0.125, 0.375, 0.2116], ["Si", 0.375, 0.125, 0.2116], ["Si", 0.125, 0.875, 0.2116], ["Si", 0.375, 0.625, 0.2116], ["Si", 0.625, 0.375, 0.2116], ["Si", 0.875, 0.125, 0.2116], ["Si", 0.625, 0.875, 0.2116], ["Si", 0.875, 0.625, 0.2116], ["Si", 0.0, 0.25, 0.1693], ["Si", 0.25, 0.0, 0.1693], ["Si", 0.0, 0.75, 0.1693], ["Si", 0.25, 0.5, 0.1693], ["Si", 0.5, 0.25, 0.1693], ["Si", 0.75, 0.0, 0.1693], ["Si", 0.5, 0.75, 0.1693], ["Si", 0.75, 0.5, 0.1693], ["Si", 0.125, 0.125, 0.127], ["Si", 0.375, 0.375, 0.127], ["Si", 0.125, 0.625, 0.127], ["Si", 0.375, 0.875, 0.127], ["Si", 0.625, 0.125, 0.127], ["Si", 0.875, 0.375, 0.127], ["Si", 0.625, 0.625, 0.127], ["Si", 0.875, 0.875, 0.127], ["Si", 0.9957, 0.0035, 0.0852], ["Si", 0.2513, 0.2494, 0.087], ["Si", 0.0028, 0.5003, 0.0829], ["Si", 0.2531, 0.7448, 0.0818], ["Si", 0.5032, 0.9953, 0.0859], ["Si", 0.751, 0.2493, 0.083], ["Si", 0.4965, 0.4977, 0.0815], ["Si", 0.7602, 0.7441, 0.0858], ["Si", 0.1328, 0.3718, 0.0428], ["Si", 0.3742, 0.121, 0.0468], ["Si", 0.1225, 0.8789, 0.0449], ["Si", 0.3719, 0.6186, 0.0335], ["Si", 0.6236, 0.3674, 0.0393], ["Si", 0.8722, 0.1229, 0.0389], ["Si", 0.6302, 0.8663, 0.0466], ["Si", 0.886, 0.6297, 0.0386], ["Si", 0.0299, 0.2284, 0.0024], ["Si", 0.2287, 0.0227, 0.0054], ["Si", 0.9904, 0.7883, 0.9967], ["Si", 0.2737, 0.4515, 0.9929], ["Si", 0.4793, 0.2434, 0.0001], ["Si", 0.7622, 0.9685, 0.001], ["Si", 0.5338, 0.7307, 0.0008], ["Si", 0.7314, 0.5224, 0.0028], ["O", 0.2076, 0.3714, 0.7766], ["Hf", 0.8235, 0.2116, 0.6093], ["O", 0.7935, 0.5731, 0.5635], ["Hf", 0.7501, 0.0827, 0.9043], ["O", 0.0127, 0.2031, 0.7824], ["O", 0.9929, 0.273, 0.6068], ["O", 0.0033, 0.5949, 0.4618], ["Hf", 0.2897, 0.8678, 0.5121], ["Si", 0.0107, 0.811, 0.5716], ["Hf", 0.1563, 0.8778, 0.6936], ["O", 0.3956, 0.2755, 0.881], ["O", 0.9409, 0.6896, 0.8332], ["O", 0.5547, 0.7479, 0.7366], ["Hf", 0.118, 0.3013, 0.6495], ["O", 0.8786, 0.8588, 0.6835], ["Si", 0.5043, 0.3688, 0.8654], ["Hf", 0.3648, 0.6485, 0.8762], ["Si", 0.7885, 0.3368, 0.8554], ["O", 0.3867, 0.3532, 0.9849], ["O", 0.4939, 0.1492, 0.9601], ["O", 0.2754, 0.2148, 0.6444], ["Hf", 0.431, 0.7039, 0.6935], ["O", 0.4728, 0.5014, 0.8847], ["O", 0.7177, 0.437, 0.7175], ["Hf", 0.451, 0.2318, 0.6348], ["Hf", 0.1193, 0.596, 0.7232], ["O", 0.6906, 0.0002, 0.9571], ["O", 0.5196, 0.0831, 0.611], ["O", 0.4765, 0.7759, 0.856], ["O", 0.2241, 0.9115, 0.6368], ["Si", 0.5499, 0.8977, 0.8407], ["O", 0.5553, 0.0111, 0.4648], ["O", 0.7866, 0.7127, 0.7627], ["O", 0.4429, 0.3699, 0.5964], ["Hf", 0.2009, 0.8469, 0.9158], ["O", 0.3154, 0.8353, 0.7119], ["O", 0.2164, 0.4621, 0.8563], ["O", 0.7653, 0.1539, 0.5567], ["O", 0.1335, 0.1279, 0.9857], ["O", 0.9419, 0.5127, 0.734], ["O", 0.3065, 0.2507, 0.4658], ["O", 0.2802, 0.271, 0.5453], ["Si", 0.4905, 0.5042, 0.7885], ["Hf", 0.9933, 0.0875, 0.845], ["O", 0.9621, 0.9404, 0.8038], ["O", 0.1177, 0.2052, 0.8718], ["Si", 0.5765, 0.4401, 0.6998], ["Hf", 0.9872, 0.7702, 0.4816], ["O", 0.8741, 0.3867, 0.4407], ["Hf", 0.4739, 0.9804, 0.9362], ["O", 0.4682, 0.8421, 0.6457], ["O", 0.1255, 0.9503, 0.8606], ["O", 0.215, 0.4445, 0.9455], ["O", 0.5101, 0.8239, 0.9621], ["O", 0.0686, 0.7851, 0.9531], ["Hf", 0.646, 0.1035, 0.5102], ["O", 0.88, 0.3884, 0.8916], ["O", 0.6548, 0.843, 0.8091], ["O", 0.2959, 0.5921, 0.7123], ["O", 0.8114, 0.0473, 0.7424], ["O", 0.9062, 0.3143, 0.688], ["Si", 0.1535, 0.2342, 0.7655], ["Si", 0.3496, 0.1887, 0.5096], ["Hf", 0.5938, 0.9169, 0.6002], ["O", 0.3223, 0.7182, 0.9287], ["O", 0.3058, 0.047, 0.5106], ["O", 0.6461, 0.3253, 0.873], ["O", 0.1065, 0.4741, 0.6729], ["O", 0.0521, 0.679, 0.589], ["O", 0.6199, 0.6252, 0.4351], ["O", 0.9063, 0.014, 0.8933], ["O", 0.4957, 0.1983, 0.5193], ["O", 0.6316, 0.6238, 0.9854], ["O", 0.1148, 0.8482, 0.5369], ["O", 0.3159, 0.6857, 0.6283], ["Hf", 0.8895, 0.576, 0.7933], ["O", 0.8235, 0.1911, 0.8491], ["O", 0.9206, 0.0926, 0.6581], ["Si", 0.3392, 0.8346, 0.6186], ["O", 0.1119, 0.5782, 0.7908], ["O", 0.3818, 0.7163, 0.5001], ["O", 0.603, 0.9746, 0.8817], ["O", 0.9638, 0.9295, 0.4544], ["O", 0.4929, 0.4786, 0.7398], ["Hf", 0.892, 0.8849, 0.7465], ["O", 0.6619, 0.7362, 0.5997], ["Si", 0.8541, 0.4519, 0.697], ["O", 0.8102, 0.4283, 0.8166], ["Si", 0.6409, 0.73, 0.7763], ["O", 0.7467, 0.9873, 0.6254], ["O", 0.9722, 0.9049, 0.6082], ["O", 0.1747, 0.7833, 0.4637], ["Si", 0.2211, 0.4882, 0.8069], ["O", 0.3628, 0.888, 0.4398], ["O", 0.0433, 0.9969, 0.7237], ["Hf", 0.0895, 0.7997, 0.8175], ["O", 0.5983, 0.6029, 0.7999], ["O", 0.1223, 0.1156, 0.4369], ["O", 0.8002, 0.4621, 0.9626], ["O", 0.1277, 0.2334, 0.715], ["O", 0.2422, 0.1383, 0.7881], ["O", 0.8981, 0.7914, 0.5389], ["Si", 0.4376, 0.583, 0.5094], ["O", 0.3477, 0.9672, 0.8893], ["Hf", 0.1584, 0.5953, 0.6269], ["Si", 0.8602, 0.3461, 0.9398], ["O", 0.2449, 0.8683, 0.7943], ["O", 0.1012, 0.7106, 0.6744], ["O", 0.7889, 0.747, 0.4716], ["O", 0.5716, 0.6066, 0.5289], ["O", 0.4723, 0.995, 0.8143], ["O", 0.6439, 0.915, 0.5406], ["O", 0.2908, 0.9589, 0.9638], ["O", 0.3411, 0.5138, 0.5409], ["O", 0.3752, 0.8641, 0.5712], ["O", 0.4484, 0.4949, 0.4683], ["Hf", 0.7129, 0.5423, 0.6157], ["O", 0.5004, 0.3786, 0.8143], ["O", 0.5312, 0.3084, 0.6837], ["O", 0.8466, 0.5439, 0.6577], ["O", 0.0476, 0.7636, 0.7498], ["O", 0.9909, 0.3035, 0.9595], ["O", 0.3543, 0.5619, 0.8024], ["Hf", 0.2267, 0.3274, 0.8974], ["O", 0.8718, 0.8752, 0.9865], ["O", 0.7172, 0.3562, 0.6181], ["O", 0.5618, 0.5545, 0.6665], ["O", 0.7732, 0.2272, 0.9398], ["O", 0.7308, 0.2046, 0.4681], ["Hf", 0.2967, 0.0057, 0.8267], ["Si", 0.8783, 0.9517, 0.6449], ["Hf", 0.9403, 0.1529, 0.7216], ["O", 0.2068, 0.4275, 0.6025], ["Si", 0.3198, 0.3945, 0.5696], ["Hf", 0.7128, 0.7179, 0.5374], ["O", 0.1969, 0.7253, 0.8636]]}, "definitions": "The barrier for holes is the channel's valence edge less the insulator's, and that for electrons is the insulator's conduction edge less the channel's. By our own rule, the glass's valence edge passes over one filled level for every 20 anions, which in oxides usually puts it 0.2 to 0.7 eV under the highest, and with nitrogen can put it further. Its conduction edge passes over up to as many empty levels that are spread over fewer than ten atoms.", "run_times": ["r²SCAN and HSE06 on the channel's crystal in our DFT code (8 atoms): 26 s on 16 vCPUs (Intel Xeon).", "melt, quench and vibrations of the glass with PET-MAD, 6 runs (105 atoms): 1,187 to 1,259 s each on 4 vCPUs (Intel Xeon).", "r²SCAN relaxation of the glass in our DFT code, 6 runs (105 atoms): 178 to 429 s each on 16 vCPUs (AMD EPYC, Intel Xeon).", "levels of the glass in our DFT code, once with HSE06 and twice with dielectric-dependent PBE0, 6 runs (105 atoms): 356 to 573 s each on 16 vCPUs (AMD EPYC, Intel Xeon).", "melt and quench of the insulator on the channel with PET-MAD, 10 runs (224 atoms): 800 to 2,045 s each on 16 vCPUs (AMD EPYC, Intel Xeon).", "r²SCAN relaxation of the stack in our DFT code, 10 runs (224 atoms): 134 to 281 s each on 16 vCPUs (AMD EPYC, Intel Xeon)."]}